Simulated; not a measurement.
{"title": "Selective deposition: binding and first reactions of HfCpCl₃ [trichloro(cyclopentadienyl)hafnium] on bare Cu(111)", "notation": "A star marks what is bound to the surface. Cp is cyclopentadienyl.", "series": [{"series": "Selective deposition: HfCpCl₃ [trichloro(cyclopentadienyl)hafnium] on each surface", "what_changes": "the surface"}, {"series": "Selective deposition: each precursor on bare Cu(111)", "what_changes": "the precursor"}], "method": {"slab": "The slab was cut from the bulk crystal, with 4 atomic layers. The lowest 2 are held at the bulk's places. For this record DFT relaxed all but the 32 held atoms of the slab's 64 (Cu₆₄), in a periodic cell of 10.07 by 10.07 Å at 120° (0.88 nm²) that is 25 Å high.", "dft": "Plane-wave PAW DFT, with a cutoff of 510 eV (around which the plane waves fade out), a 4×4 mesh of k-points shifted from Γ by 0.5 and 0.5 of a step, Gaussian smearing of 0.2 eV and a dipole correction. Each gas is one molecule in a box, at the same cutoff. Structures were converged on r²SCAN+rVV10's own forces, to 0.03 eV/Å unless a doubt says otherwise, by our optimiser, in which a learned potential only chooses the next point. Each energy is then a single point with a search for lower electronic states, magnetic ones included. The values in optB88-vdW, rev-vdW-DF2 and RPBE are such single points on r²SCAN+rVV10's structures, and not those methods' own minima or saddles. RPBE has no dispersion term, so can put a state that dispersion binds, as it does a large adsorbed molecule, far too high.", "search_for_poses": "Poses of the whole molecule were proposed by the learned potential PET-MAD-S 1.6.0 and another learned potential, from 240 starts and by brief heating. DFT relaxed 7 of the lowest. The bound state is the lowest that stayed whole, of those and of the reactions' own starts, and a lower one may exist.", "search_for_reactions": "The sorts of reaction were chosen by rule, from the molecule's groups and the face's sites. Each was searched with the potential PET-MAD (PET-MAD-S 1.6, learned from r²SCAN without spin), with D3(BJ) added, from many docked starts at a few sites of each kind and from the lowest poses, by climbing from half-made bonds and by driving them. DFT followed the likeliest paths of the likeliest sorts, going by their tops and by how firmly their products are held. A product is its own path's, and a lower one may lie at another site. A saddle has a negative curvature in DFT, and was followed down on both sides. No barrier was searched for between the gas, the bound state and a path's own start. A lower path, or another reaction altogether, may exist.", "warnings": "The optimiser's points go through the program's interface for dynamics, which can warn of a trajectory's energy whenever the search jumps to an unrelated structure. A real change of electronic state at a given structure shows against its single point, and is then listed as a doubt.", "states": "All of these are r²SCAN+rVV10's, unless a key names another method. An atom's number is its place in the cell, and a bonded neighbour is any atom within about 1.3 times the sum of the covalent radii, which at a saddle can be a mere contact. Energies count from the surface before the step, with any arriving gas far away. An imaginary wavenumber is from DFT's curvature along a direction that the optimiser's model gave, so its size is a lower limit. Where a molecule has no bound empty level, its LUMO is a state of its box. A d band's centre is taken from 10 eV below the Fermi level to 5 eV above. The dipole is the whole cell's, and is positive where its positive end is on top. Lists of vibrations hold the other atoms still, and so can give a smaller imaginary one. Positions are those of the molecule and the atoms that hold it, with the vacuum along +z."}, "known_errors": ["This method's transition states missed our check against measurements: r²SCAN+rVV10 put 18 of 19, mostly of small molecules on silicon and metals, lower against the gas than experiments do, and was off by 0.38 eV on average (76% of their mean size, or 3.7 decades in a rate at 250 °C), and rev-vdW-DF2 by 0.30 eV (59%). A second check judged r²SCAN+rVV10's mean errors by pass marks that we fixed beforehand. Its measurements are mostly of small molecules, and its desorptions mostly of weakly bound ones, near 200 K. The 55 free-energy barriers to desorption from metals were 22% off, mostly too high, which passes, but is no better than guessing one value for all (rev-vdW-DF2 was 30% off, mostly too low, and misses). Without Au and Ag r²SCAN+rVV10's error is 32%, which would miss. The 31 on bare oxides and graphite were 18% off, which passes (rev-vdW-DF2 was 29% off, and misses). The 20 prefactors of desorption were 1.5 decades off, mostly too high, which only just passes, but is no better than guessing one value for all. The 16 free-energy barriers to a first reaction on metals were 26% off, mostly too low, which misses (rev-vdW-DF2 was 26% off, mostly too low, and misses). The 14 free-energy barriers to a layer's decomposition on metals were 51% off, mostly too high, which misses, and is no better than guessing one value for all (rev-vdW-DF2 was 50% off, and misses). The worst was four times too high, in a perfect layer that left its fragments no free site, and 3 more layers gave no value. The 10 chances that a precursor reacts at a collision were 4.2 decades off, too high in 8, which misses, and is no better than guessing one value for all (rev-vdW-DF2 was 4.0 decades off, too high in 8, and misses). About half of those references are our estimates from the dose that saturates a face, whereas the calculation is for its best site. The 12 chances that H₂ or CH₄ reacts at a collision with a metal were 1.6 decades off, too high in 12, which passes (rev-vdW-DF2 was 1.0 decades off, too high in 10, and passes). The 43 full layers' densities were 27% off, which misses. On metals the outcome was right for 42 of 43 molecules that react on heating, and 18 of 27 that leave whole, which misses. Another 5 of its slowest cases hadn't ended. No rate was checked for a precursor of Mo, Ru or Hf, on a native oxide, or for any precursor on a layer.", "In r²SCAN+rVV10, 39 bound states moved by 0.02 eV on average (1% of the binding), and by 0.2 eV at most. The tops of 34 fastest reactions moved by 0.11 eV (11% of the barrier): four were lower by 0.1 to 0.5 eV, and three were higher, the worst by 0.8 and 1.2 eV. Once a slower reaction's top fell by 0.5 eV, which made it the fastest. Both searches share their potentials and their rules for sites, so they can miss the same path.", "Outside the rates, energies are electronic ones, extrapolated to no smearing, with no zero-point, thermal or entropy terms and no spin–orbit coupling. They hold for this slab and coverage, and the slab's size wasn't varied for this case.", "The face is one ideal slab, without steps, defects or impurities other than any that its description names, and it carries one such molecule in each cell.", "These are calculated steps on ideal slabs, and no forecast of whether or where a film grows, even where the methods agree. A rule that we built on such steps called 22 of 50 published cases of selective deposition rightly (44%), where always saying “no selectivity” gets 25."], "binding": {"value": {"quantity": "adsorption energy, which is negative where it binds. With its sign turned it's the barrier to desorption, if none lies in the way of adsorption", "eV": {"r²SCAN+rVV10": -1.17, "optB88-vdW": -0.73, "rev-vdW-DF2": -0.66, "RPBE": 1.16}, "agreement": "The slab's 3 methods with dispersion agree on the sign, and span 0.51 eV, or 44% of r²SCAN+rVV10's value. RPBE, without dispersion, has the opposite sign to r²SCAN+rVV10."}, "relaxed_poses_above_the_lowest_in_r²SCAN+rVV10_eV": "0.00, 0.01, 0.02, 0.02, 0.02, 0.35, 0.36. These are the relaxations' own energies, before any search for a lower magnetic state.", "held_by": "2 bonds between its Hf and the face's Cu and 4 bonds between its Cl and the face's Cu", "shortest_distances_Å": {"its Hf to the face's Cu": 2.65, "its Cl to the face's Cu": 2.46}, "its_most_stretched_bond": "Hf–Cl, by 10%", "states": {"the surface alone": {"bonded_neighbours_Å": {"Cu60": "9 Cu at 2.50 to 2.52", "Cu61": "9 Cu at 2.50 to 2.52"}, "bader_charges_e": {"Cu60": -0.03, "Cu61": -0.03}, "work_function_eV": 4.93, "d_band_centres_from_the_fermi_level_eV": {"Cu60": -2.64, "Cu61": -2.64}, "dipole_e_Å": 0.0}, "the free molecule": {"bonded_neighbours_Å": {"Hf65": "Cl78 2.33, Cl76 2.33, Cl77 2.33, C66 2.47, C69 2.48, C68 2.48, C67 2.48, C70 2.48", "Cl77": "Hf65 2.33"}, "bader_charges_e": {"Hf65": 2.33, "Cl77": -0.63}, "homo_lumo_gap_eV": {"r²SCAN+rVV10": 4.69}}, "the bound molecule": {"bonded_neighbours_Å": {"Cu60": "9 Cu at 2.42 to 2.54, Hf65 2.65", "Cu61": "Cl77 2.46, 9 Cu at 2.50 to 2.57", "Hf65": "Cl78 2.38, Cl77 2.57, Cl76 2.57, C67 2.47, C68 2.47, C69 2.51, C66 2.51, C70 2.54, Cu60 2.65, Cu56 3.25", "Cl77": "Cu61 2.46, Cu57 2.53, Hf65 2.57"}, "bader_charges_e": {"Cu60": -0.33, "Cu61": 0.11, "Hf65": 2.17, "Cl77": -0.64, "sum over the atoms from the gas": -0.16}, "work_function_eV": 4.16, "dipole_e_Å": 0.38}}, "vibrations": {"method": "r²SCAN+rVV10, harmonic, with imaginary wavenumbers written as negative", "moving_atoms": "C5H5Cl3Hf", "zero_point_energy_less_the_reactants_eV": 0.0, "wavenumbers_per_cm": [3240, 3232, 3224, 3216, 3174, 1463, 1461, 1390, 1389, 1281, 1148, 1085, 1079, 1033, 1032, 931, 929, 858, 858, 848, 837, 825, 617, 615, 324, 295, 281, 268, 215, 203, 185, 176, 149, 125, 110, 85, 65, 49, 40, 24, 21, 17]}, "positions_Å": "Cu55 5.01 1.47 12.20; Cu57 5.00 5.81 12.20; Cu59 7.56 1.46 12.18; Cu60 6.27 3.64 12.02; Cu61 7.57 5.81 12.19; Hf65 5.92 3.63 14.64; C66 4.02 2.51 15.82; C67 4.99 2.84 16.78; C68 5.06 4.25 16.87; C69 4.12 4.79 15.95; C70 3.48 3.71 15.30; H71 3.74 1.51 15.50; H72 5.61 2.14 17.33; H73 5.73 4.82 17.49; H74 3.94 5.83 15.77; H75 2.68 3.79 14.57; Cl76 6.36 1.12 14.30; Cl77 6.36 6.15 14.30; Cl78 8.12 3.63 15.56"}, "reactions": [{"sort": "scission of its Hf–Cl bond", "equation": "HfCpCl₃ → Hf(C₅H₅)Cl₂* + Cl*", "reacting_bonds": {"where_the_path's_search_began": "over one Cu atom", "bonds_to_break": ["Hf65–Cl77"], "pairs_that_the_search_drew_together": ["Hf65–Cu60", "Cl77–Cu60"]}, "outcome": "One saddle was found on the path.", "values": [{"quantity": "barrier, from the bound molecule to the highest saddle", "eV": {"r²SCAN+rVV10": 0.08, "optB88-vdW": 0.09, "rev-vdW-DF2": 0.09, "RPBE": 0.11}, "agreement": "The slab's 3 methods with dispersion span 0.01 eV, about a value near zero."}, {"quantity": "energy of the highest saddle, from the reactants apart", "eV": {"r²SCAN+rVV10": -1.09, "optB88-vdW": -0.64, "rev-vdW-DF2": -0.57, "RPBE": 1.28}, "agreement": "The slab's 3 methods with dispersion agree on the sign, and span 0.52 eV, or 48% of r²SCAN+rVV10's value. RPBE, without dispersion, has the opposite sign to r²SCAN+rVV10."}, {"quantity": "reaction energy with all the products on the surface, from the reactants apart", "eV": {"r²SCAN+rVV10": -1.33, "optB88-vdW": -0.83, "rev-vdW-DF2": -0.76, "RPBE": 1.08}, "agreement": "The slab's 3 methods with dispersion agree on the sign, and span 0.57 eV, or 43% of r²SCAN+rVV10's value. RPBE, without dispersion, has the opposite sign to r²SCAN+rVV10."}], "notes": ["In the potential, 2 of the 45 paths that were found reached the product with no saddle."], "states": [{"state": "the path's start", "is": "a minimum", "energy_eV": -1.16, "lengths_Å": {"Hf65–Cl77": 2.6, "Hf65–Cu60": 2.8, "Cl77–Cu60": 2.63}, "bonded_neighbours_Å": {"Cu60": "9 Cu at 2.45 to 2.59, Cl77 2.63, Hf65 2.80", "Hf65": "Cl76 2.37, Cl78 2.53, Cl77 2.60, C66 2.46, C67 2.47, C70 2.50, C68 2.50, C69 2.53, Cu60 2.80, Cu56 2.88", "Cl77": "Cu61 2.52, Cu64 2.54, Cu60 2.63, Hf65 2.60"}, "bader_charges_e": {"Cu60": -0.12, "Hf65": 2.16, "Cl77": -0.63, "sum over the atoms from the gas": -0.16}, "work_function_eV": 4.1, "dipole_e_Å": 0.41, "other_bonds_since_the_reactants": "Cu52–Cl78, Cu56–Hf65, Cu56–Cl78, Cu61–Cl77 and Cu64–Cl77 formed"}, {"state": "the saddle", "is": "a saddle", "energy_eV": -1.09, "lengths_Å": {"Hf65–Cl77": 2.96, "Hf65–Cu60": 2.87, "Cl77–Cu60": 2.41}, "imaginary_wavenumber_per_cm": 42, "bonded_neighbours_Å": {"Cu60": "Cl77 2.41, 9 Cu at 2.46 to 2.60, Hf65 2.87", "Hf65": "Cl76 2.39, Cl78 2.49, Cl77 2.96, C66 2.46, C67 2.47, C70 2.50, C68 2.51, C69 2.53, Cu56 2.68, Cu60 2.87, Cu55 3.11", "Cl77": "Cu60 2.41, Cu61 2.46, Cu64 2.49, Hf65 2.96"}, "bader_charges_e": {"Cu60": -0.01, "Hf65": 2.12, "Cl77": -0.61, "sum over the atoms from the gas": -0.19}, "work_function_eV": 4.07, "dipole_e_Å": 0.43, "other_bonds_since_the_reactants": "Cu52–Cl78, Cu55–Hf65, Cu56–Hf65, Cu61–Cl77 and Cu64–Cl77 formed"}, {"state": "the path's end", "is": "a minimum", "energy_eV": -1.33, "lengths_Å": {"Hf65–Cl77": 4.23, "Hf65–Cu60": 3.56, "Cl77–Cu60": 2.43}, "bonded_neighbours_Å": {"Cu60": "Cl77 2.43, 9 Cu at 2.47 to 2.59", "Hf65": "Cl76 2.40, Cl78 2.40, C67 2.46, C66 2.48, C68 2.49, C70 2.50, C69 2.51, Cu56 2.52, Cu52 3.17, Cu51 3.28", "Cl77": "Cu64 2.35, Cu61 2.38, Cu60 2.43"}, "bader_charges_e": {"Cu60": 0.11, "Hf65": 2.1, "Cl77": -0.58, "sum over the atoms from the gas": -0.2}, "work_function_eV": 4.06, "dipole_e_Å": 0.43, "other_bonds_since_the_reactants": "Cu51–Hf65, Cu52–Hf65, Cu52–Cl78, Cu56–Hf65, Cu61–Cl77 and Cu64–Cl77 formed"}], "vibrations_at_its_top": {"method": "r²SCAN+rVV10, harmonic, with imaginary wavenumbers written as negative", "moving_atoms": "C5H5Cl3Hf", "zero_point_energy_less_the_reactants_eV": -0.01, "wavenumbers_per_cm": [3244, 3234, 3221, 3215, 3193, 1463, 1460, 1389, 1388, 1282, 1146, 1084, 1082, 1034, 1031, 929, 924, 858, 857, 844, 834, 824, 617, 615, 311, 296, 281, 269, 238, 203, 167, 153, 132, 117, 92, 67, 49, 43, 39, 32, 15, -42]}, "positions_Å": {"the saddle": "Cu52 1.27 3.64 12.20; Cu60 6.24 3.61 12.17; Cu61 7.55 5.85 12.18; Cu64 8.83 3.61 12.16; Hf65 4.67 3.49 14.56; C66 5.89 2.91 16.62; C67 4.52 2.81 16.93; C68 3.99 1.72 16.20; C69 5.03 1.15 15.45; C70 6.21 1.89 15.70; H71 6.58 3.67 16.99; H72 3.96 3.47 17.58; H73 2.96 1.39 16.21; H74 4.95 0.29 14.79; H75 7.18 1.70 15.26; Cl76 4.70 5.82 15.07; Cl77 7.47 4.34 14.11; Cl78 2.18 3.59 14.54", "the path's end": "Cu52 1.28 3.64 12.25; Cu60 6.24 3.62 12.22; Cu61 7.54 5.86 12.19; Cu64 8.82 3.60 12.16; Hf65 3.51 3.56 14.50; C66 5.13 2.99 16.29; C67 3.84 3.00 16.88; C68 3.11 1.91 16.33; C69 3.94 1.25 15.39; C70 5.19 1.92 15.37; H71 5.92 3.70 16.48; H72 3.47 3.71 17.60; H73 2.08 1.66 16.55; H74 3.67 0.38 14.81; H75 6.05 1.64 14.77; Cl76 4.34 5.78 14.84; Cl77 7.64 4.37 14.05; Cl78 1.16 3.95 14.78"}}, {"sort": "scission of its Hf–C₅H₅ bond", "equation": "HfCpCl₃ → HfCl₃* + C₅H₅*", "reacting_bonds": {"where_the_path's_search_began": "over one Cu atom", "bonds_to_break": ["Hf65–C66", "Hf65–C67", "Hf65–C68", "Hf65–C69", "Hf65–C70"], "pairs_that_the_search_drew_together": ["Hf65–Cu60", "C66–Cu60"]}, "outcome": "Two saddles were found on the path.", "values": [{"quantity": "barrier, from the bound molecule to the highest saddle", "eV": {"r²SCAN+rVV10": 1.02, "optB88-vdW": 0.91, "rev-vdW-DF2": 0.97, "RPBE": 1.25}, "agreement": "The slab's 3 methods with dispersion span 0.11 eV, or 11% of r²SCAN+rVV10's value."}, {"quantity": "energy of the highest saddle, from the reactants apart", "eV": {"r²SCAN+rVV10": -0.15, "optB88-vdW": 0.18, "rev-vdW-DF2": 0.31, "RPBE": 2.42}, "agreement": "The slab's 3 methods with dispersion disagree on the sign, and span 0.46 eV, or 307% of r²SCAN+rVV10's value. RPBE, without dispersion, has the opposite sign to r²SCAN+rVV10."}, {"quantity": "reaction energy with all the products on the surface, from the reactants apart", "eV": {"r²SCAN+rVV10": -1.06, "optB88-vdW": -0.63, "rev-vdW-DF2": -0.55, "RPBE": 1.43}, "agreement": "The slab's 3 methods with dispersion agree on the sign, and span 0.51 eV, or 48% of r²SCAN+rVV10's value. RPBE, without dispersion, has the opposite sign to r²SCAN+rVV10."}], "states": [{"state": "saddle 1", "is": "a saddle", "energy_eV": -0.15, "lengths_Å": {"Hf65–C66": 3.65, "Hf65–C67": 2.88, "Hf65–C68": 2.32, "Hf65–C69": 3.01, "Hf65–C70": 3.73, "Hf65–Cu60": 2.67, "C66–Cu60": 4.05}, "imaginary_wavenumber_per_cm": 69, "bonded_neighbours_Å": {"Cu60": "9 Cu at 2.44 to 2.53, Hf65 2.67", "Hf65": "C68 2.32, Cl78 2.35, Cl76 2.50, Cl77 2.52, Cu60 2.67, Cu64 2.81, Cu59 3.12, Cu61 3.17", "C66": "H71 1.08, C67 1.38, C70 1.43", "C67": "H72 1.08, C66 1.38, C68 1.44", "C68": "H73 1.09, C69 1.43, C67 1.44, Hf65 2.32", "C69": "H74 1.08, C70 1.40, C68 1.43", "C70": "H75 1.09, C69 1.40, C66 1.43, Cu56 2.37"}, "bader_charges_e": {"Cu60": -0.29, "Hf65": 2.17, "C66": -0.05, "C67": -0.09, "C68": -0.35, "C69": -0.08, "C70": -0.14, "sum over the atoms from the gas": -0.15}, "work_function_eV": 4.63, "dipole_e_Å": 0.15, "other_bonds_since_the_reactants": "Cu56–C70, Cu59–Hf65, Cu59–Cl76, Cu61–Hf65, Cu61–Cl77 and Cu64–Hf65 formed"}, {"state": "the path's end", "is": "a minimum", "energy_eV": -1.06, "lengths_Å": {"Hf65–C66": 4.81, "Hf65–C67": 5.1, "Hf65–C68": 4.69, "Hf65–C69": 4.95, "Hf65–C70": 4.58, "Hf65–Cu60": 4.93, "C66–Cu60": 3.39}, "bonded_neighbours_Å": {"Cu60": "C68 2.15, 9 Cu at 2.49 to 2.63", "Hf65": "Cl78 2.33, Cl77 2.34, Cl76 2.34, Cu49 2.48, Cu53 3.31", "C66": "H71 1.08, C67 1.42, C70 1.44, Cu55 2.21", "C67": "H72 1.08, C66 1.42, C68 1.43", "C68": "H73 1.08, C69 1.43, C67 1.43, Cu60 2.15", "C69": "H74 1.08, C70 1.42, C68 1.43", "C70": "H75 1.08, C69 1.42, C66 1.44, Cu56 2.20"}, "bader_charges_e": {"Cu60": 0.12, "Hf65": 2.16, "C66": -0.14, "C67": -0.12, "C68": -0.14, "C69": -0.11, "C70": -0.14, "sum over the atoms from the gas": -0.04}, "work_function_eV": 4.64, "dipole_e_Å": 0.16, "other_bonds_since_the_reactants": "Cu49–Hf65, Cu53–Hf65, Cu55–C66, Cu56–C70 and Cu60–C68 formed"}]}], "other_sorts_that_were_searched": [{"sort": "scission of one of its C–H bonds", "equation": "HfCpCl₃ → C₅H₄Cl₃Hf* + H*, by C–H scission", "outcome": "The potential ranked it behind those above, so DFT didn't follow it."}], "rates": {"about": "Rates are by transition-state theory, from each named method's energies on r²SCAN+rVV10's structures, with a value for each temperature. The spread is the range of the methods' logarithms. rev-vdW-DF2 and optB88-vdW are close kin, so their agreement shows little. Gases are ideal, with their translation, rigid rotation, symmetry number and spin. Calculated vibrations are r²SCAN+rVV10's harmonic ones, of the whole molecule and of the surface's light atoms that it engages. A small imaginary one counts as real, and any under 50 cm⁻¹ is raised to that. Estimated vibrations come from a rule of ours, which turns a gas's rigid motions into soft vibrations and is fitted to calculated ones, so their prefactors are only typical ones. On 919 calculated states, most of them outside that fit, it misses the free energy's thermal part by 12% on average (about 13-fold in a rate at 280 °C), and by far more with bulky ligands, so it's shifted to match a like calculated state where there is one. Every site is taken to cover 0.2 nm², to match the calculated one, to ignore its neighbours and to trap each molecule that strikes it while it's empty. Desorption follows from that by detailed balance. “At once” marks a constant over kT/h, about 10¹³ s⁻¹, where this theory fails and no spread is given. A reaction's rate is how fast an unreacted site is converted for good, if that were its only reaction. A product can fall back until its by-product leaves, or until a further step uses it up, which is assumed to take a second. Only the time that a site spends unreacted is counted, so a rate can exceed that step's. The rate includes the wait for a molecule, so it can't exceed the collisions, and methods that all reach that limit may still differ on the barrier. Tunnelling, other conformers and a weakly bound molecule's free gliding are left out, so the spread isn't the whole error. These are single steps on an ideal face, and not rates of growth.", "celsius": [150, 250, 350, 450], "gas_pressure_Pa": 10, "log10_collisions_with_a_site_per_second": [4.1, 4.1, 4.1, 4.0], "the_whole_molecule": {"vibrations": "calculated", "entropy_of_adsorption_J_per_mol_K_at_250_C_and_1_bar": -188, "desorption": {"log10_prefactor_per_second_at_250_C": 17.7, "arrhenius_activation_energy_eV_at_250_C": {"r²SCAN+rVV10": 1.06, "rev-vdW-DF2": 0.56, "optB88-vdW": 0.63}, "log10_rate_constant_per_second": {"r²SCAN+rVV10": [5.0, 7.5, 9.1, 10.3], "rev-vdW-DF2": [11.0, 12.3, "at once", "at once"], "optB88-vdW": [10.2, 11.7, 12.6, "at once"], "spread": [6.0, 4.8, null, null]}}, "log10_share_of_sites_taken_if_it_did_not_react": {"r²SCAN+rVV10": [-0.9, -3.4, -5.0, -6.2], "rev-vdW-DF2": [-6.9, -8.2, -9.1, -9.8], "optB88-vdW": [-6.1, -7.6, -8.6, -9.3], "spread": [6.0, 4.8, 4.1, 3.6]}}, "reactions": [{"equation": "HfCpCl₃ → Hf(C₅H₅)Cl₂* + Cl*", "note": "By r²SCAN+rVV10 at 150 °C its product mostly falls back, so its rate rests on the assumed further step, and would be higher if that is quicker, as when its parts move apart on the metal or one of them desorbs.", "vibrations": "calculated", "over_its_transition_state_from_the_bound_molecule": {"log10_prefactor_per_second_at_250_C": 12.6, "arrhenius_activation_energy_eV_at_250_C": {"r²SCAN+rVV10": 0.08, "rev-vdW-DF2": 0.09, "optB88-vdW": 0.09}, "log10_rate_constant_per_second": {"r²SCAN+rVV10": [11.7, 11.9, 12.0, 12.1], "rev-vdW-DF2": [11.6, 11.8, 11.9, 12.0], "optB88-vdW": [11.5, 11.7, 11.9, 12.0], "spread": [0.2, 0.2, 0.1, 0.1]}}, "log10_reverse_rate_constant_per_second": {"r²SCAN+rVV10": [9.6, 10.1, 10.5, 10.8], "rev-vdW-DF2": [10.2, 10.6, 10.9, 11.2], "optB88-vdW": [10.2, 10.7, 10.9, 11.2], "spread": [0.6, 0.6, 0.4, 0.4]}, "log10_rate_of_first_reaching_its_product_per_site_per_second": {"r²SCAN+rVV10": [4.1, 4.1, 4.1, 4.0], "rev-vdW-DF2": [4.0, 3.4, 2.8, 2.3], "optB88-vdW": [4.1, 3.8, 3.2, 2.7], "spread": [0.1, 0.7, 1.3, 1.7]}, "log10_rate_per_site_per_second_if_it_were_the_only_reaction": {"r²SCAN+rVV10": [1.2, -1.6, -3.5, -4.9], "rev-vdW-DF2": [-5.5, -7.1, -8.1, -8.9], "optB88-vdW": [-4.8, -6.5, -7.6, -8.4], "spread": [6.7, 5.5, 4.6, 4.0]}}, {"equation": "HfCpCl₃ → HfCl₃* + C₅H₅*", "note": "By r²SCAN+rVV10 at 150 °C its product mostly falls back, so its rate rests on the assumed further step, and would be higher if that is quicker, as when its parts move apart on the metal or one of them desorbs.", "vibrations": "calculated and estimated", "over_its_transition_state_from_the_bound_molecule": {"log10_prefactor_per_second_at_250_C": 12.6, "log10_rate_constant_per_second": {"r²SCAN+rVV10": [0.5, 2.8, 4.4, 5.5], "rev-vdW-DF2": [1.1, 3.3, 4.8, 5.9], "optB88-vdW": [1.8, 3.9, 5.3, 6.3], "spread": [1.3, 1.1, 0.9, 0.8]}}, "log10_rate_per_site_per_second_if_it_were_the_only_reaction": {"r²SCAN+rVV10": [-2.0, -4.2, -5.7, -6.8], "rev-vdW-DF2": [-8.0, -9.1, -9.8, -10.3], "optB88-vdW": [-7.1, -8.4, -9.2, -9.8], "spread": [6.0, 4.9, 4.1, 3.5]}}]}, "run_times": ["placing of the adsorbate's starts, by geometry alone: 5 s on 4 vCPUs (AMD EPYC).", "relaxations with a learned potential, and not DFT, 2 runs (78 atoms): 2 to 33 s each on one shared H100.", "anneals by molecular dynamics, and relaxations with a learned potential, and not DFT, 3 runs (78 atoms): 24 to 57 s each on one shared H100.", "search for poses with the learned potential PET-MAD-S 1.6.0 and D3 (78 atoms): 1,176 s on 16 vCPUs (AMD EPYC).", "r²SCAN+rVV10 relaxation, with the learned potential PET-MAD choosing the steps, 10 runs (64 to 78 atoms): 83 to 613 s each on 16 vCPUs (AMD EPYC, Intel Xeon).", "r²SCAN+rVV10 single point, with a search for lower electronic states, 12 runs (64 to 78 atoms): 494 to 1,634 s each on 16 vCPUs (AMD EPYC, Intel Xeon).", "r²SCAN+rVV10 relaxation of a molecule in the DFT code, with the learned potential PET-MAD choosing the steps (14 atoms): 46 s on 8 vCPUs (AMD EPYC).", "r²SCAN+rVV10 single point of a molecule in the DFT code, with a search for lower electronic states (14 atoms): 61 s on 8 vCPUs (AMD EPYC).", "search for the step's paths with the learned potential PET-MAD and D3(BJ), 3 runs (78 atoms): 1,981 to 4,005 s each on 16 vCPUs (AMD EPYC, Intel Xeon).", "r²SCAN+rVV10 search for saddles and their ends in the DFT code, with the learned potential PET-MAD choosing the steps, 2 runs (78 atoms): 6,363 to 29,889 s each on 16 vCPUs (Intel Xeon).", "rev-vdW-DF2 single point of a molecule in the DFT code, with a search for lower electronic states (14 atoms): 72 s on 8 vCPUs (Intel Xeon).", "optB88-vdW single point of a molecule in the DFT code, with a search for lower electronic states (14 atoms): 49 s on 8 vCPUs (Intel Xeon).", "RPBE single point of a molecule in the DFT code, with a search for lower electronic states (14 atoms): 40 s on 8 vCPUs (Intel Xeon).", "rev-vdW-DF2 single point, with a search for lower electronic states (64 atoms): 218 s on 16 vCPUs (AMD EPYC).", "optB88-vdW single point, with a search for lower electronic states (64 atoms): 267 s on 16 vCPUs (AMD EPYC).", "RPBE single point, with a search for lower electronic states (64 atoms): 198 s on 16 vCPUs (AMD EPYC).", "rev-vdW-DF2 single points on 3 structures in the DFT code, with a search for lower electronic states (78 atoms): 1,265 s on 16 vCPUs (Intel Xeon).", "optB88-vdW single points on 3 structures in the DFT code, with a search for lower electronic states (78 atoms): 1,382 s on 16 vCPUs (Intel Xeon).", "RPBE single points on 3 structures in the DFT code, with a search for lower electronic states (78 atoms): 1,146 s on 16 vCPUs (AMD EPYC).", "rev-vdW-DF2 single points on 4 structures in the DFT code, with a search for lower electronic states (78 atoms): 1,699 s on 16 vCPUs (AMD EPYC).", "optB88-vdW single points on 4 structures in the DFT code, with a search for lower electronic states (78 atoms): 1,981 s on 16 vCPUs (AMD EPYC).", "RPBE single points on 4 structures in the DFT code, with a search for lower electronic states (78 atoms): 1,555 s on 16 vCPUs (AMD EPYC).", "r²SCAN+rVV10 force constants by finite differences in the DFT code, 3 runs (78 atoms): 3,184 to 7,226 s each on 16 vCPUs (AMD EPYC, Intel Xeon).", "r²SCAN+rVV10 force constants by finite differences in the DFT code (14 atoms): 1,168 s on 8 vCPUs (Intel Xeon)."]}